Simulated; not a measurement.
{"material": "amorphous SiO₂/largely crystalline HfO₂ with an oxide layer of Al", "family": "dipole layers between amorphous silica and largely crystalline hafnia", "design": {"dopant": "Al", "codopant": null, "share": 50}, "added_cations_1e14_per_cm2": {"Al": 7.26}, "method": "Learned potentials made this structure. NEP89 quenched the two films, and PET-MAD relaxed them, and then, with every mass set to 25 u, melted the middle of the stack at 5000 K, held it at 3200 K for 4.5 ps, cooled it to 1400 K in 9 ps and then to 100 K, and relaxed it. r²SCAN at 500 eV (PAW, Γ point, dipole correction) then relaxed it for up to 12 steps, towards 0.12 eV/Å. Atoms tagged 0 stayed where the potentials put them, and those tagged 2 moved as one body. The undoped stacks' and crystalline oxides' values were calculated beforehand in the DFT code, with the same PAW files. A threshold shift is the vacuum step of a blank, which is the same stack with a layer of HfO₂, less this stack's.", "check_against_measurements": "This method missed its check: for six elements, differences between mean shifts were 0.32 V off, where 0.25 was allowed and predicting no change gives 0.44. That supports a large change's direction, and not its size. The other quantities are unchecked. Measured with Al alone, in other stacks: +40 mV for each 10¹⁴/cm² (Suarez-Segovia et al., IEEE Electron Device Letters), and +0.12 V for 0.56 nm of its oxide (Zheng et al., IEEE Transactions on Electron Devices, 2022).", "limits": "There is no silicon channel, gate metal or fixed charge, and the layer was put at the interface by hand. The potentials have no explicit long-range electrostatics. PET-MAD's energies favour large dipoles more than r²SCAN's do, so it probably exaggerates differences between layers. The slab's free faces can set its gap. The melt's height is fixed by an assumed volume for each oxide, which the added thickness mostly repeats.", "note": "This is one small glass. Its step scatters from glass to glass by 0.6 to 1.2 V, depending on the layer, so only the mean of many is a prediction. A state's shares are as the DFT code divides it among the atoms, and another division would give other shares.", "zero_of_the_shifts": "The blank only adds HfO₂ to HfO₂, which should shift nothing, yet its vacuum step lies 0.26 ± 0.05 V from that of the stack with no layer, for an unknown cause. So the zero of these shifts is unsure by about that much, and those from the blank were mostly more negative than the measured ones.", "threshold_shift_of_all_cells_V": {"mean": 0.183, "standard_error": 0.08, "cells": 128, "mean_from_the_stack_with_no_layer": 0.448}, "r2SCAN": {"vacuum_step_hafnia_less_silica_eV": -1.948, "slab_gap_eV": 3.756, "highest_filled_state_shares": {"O": 0.95, "Si": 0.0, "Hf": 0.03, "Al": 0.02}, "lowest_empty_state_shares": {"O": 0.46, "Si": 0.0, "Hf": 0.54, "Al": 0.0}, "threshold_shift_V": 0.119, "largest_force_left_eV_per_angstrom": 0.027, "dopants": {"Al": {"effective_coordination_number": 4.12, "oxygen_bond_angstrom": 1.79, "share_of_its_oxygens_on_Si": 0.57, "share_of_its_oxygens_on_Hf": 0.54}}, "Si_O_Si_bridges": 38, "oxygens_on_one_Si": 20, "O_O_bonds": 0}, "structure_from_the_learned_potentials": {"cell_angstrom": [10.5, 10.5, 28.0], "elements": "O O Si O O Si O O O O Si Si O Si O O Si Si Si O Si O O O Si Si O O O O Si Si O O O O Si O O O O O Si O Si Si O Si O O O O Si O O O O O O O O Si O Si Si Si O O Si O O O O O Hf O O O O O O Hf Hf Hf Hf O Hf Hf O O O O O O O Hf O Hf O O O O O O Hf O Hf Hf O O Hf O Hf O O O O O Hf Hf Hf O O Hf O O O Hf O O O Hf Hf O O Hf O O O O Hf Hf O O O O Al Al O O O Al Al O O O Al Al O O O Al Al O", "tags": "10011100110111100111001010010100011010000001010000110001011001111111010121122121211112211111222221211221122211222122111111112222111221221211222211111111111111111111", "positions_angstrom": [[7.41, 6.771, 13.171], [4.109, 6.675, 7.219], [1.584, 4.051, 7.743], [9.271, 1.397, 13.958], [9.133, 7.9, 11.183], [9.012, 3.566, 11.105], [2.352, 7.379, 5.466], [8.678, 5.124, 7.36], [10.145, 2.526, 11.704], [8.882, 3.516, 9.49], [1.629, 8.667, 6.187], [9.241, 9.37, 10.608], [8.121, 7.703, 17.421], [1.469, 8.791, 9.353], [3.322, 1.786, 10.072], [1.655, 8.47, 7.813], [7.398, 9.168, 8.276], [2.178, 5.885, 10.193], [3.908, 0.812, 15.782], [2.918, 3.041, 12.51], [3.836, 0.393, 6.044], [2.869, 3.189, 7.275], [1.952, 5.541, 11.731], [0.127, 3.354, 7.578], [0.08, 8.025, 14.462], [7.943, 5.652, 5.996], [7.91, 9.407, 5.176], [0.097, 9.553, 9.732], [6.96, 10.434, 7.355], [1.447, 7.332, 10.031], [5.672, 6.67, 7.639], [6.789, 10.482, 5.735], [5.194, 10.15, 5.494], [2.694, 9.798, 9.649], [6.211, 10.048, 12.949], [5.534, 3.272, 6.401], [10.159, 1.111, 12.559], [0.074, 8.82, 5.699], [6.182, 8.06, 8.335], [6.534, 6.389, 6.308], [7.602, 4.289, 5.123], [2.514, 9.981, 5.792], [3.943, 3.288, 6.045], [5.135, 10.423, 10.166], [9.007, 8.393, 5.901], [5.12, 0.107, 11.811], [3.984, 0.674, 7.65], [2.973, 6.073, 6.213], [8.116, 2.613, 7.026], [3.692, 1.853, 5.29], [7.593, 3.301, 11.776], [1.669, 4.594, 9.304], [9.042, 3.619, 7.874], [3.614, 4.779, 5.391], [7.008, 1.477, 5.09], [4.726, 3.868, 10.59], [8.846, 6.849, 5.348], [9.593, 5.089, 11.599], [3.731, 6.157, 9.846], [8.65, 8.45, 7.5], [5.913, 5.393, 8.607], [3.798, 0.429, 9.297], [5.729, 4.774, 13.445], [5.91, 6.302, 12.839], [3.934, 2.662, 11.336], [5.105, 5.337, 10.069], [9.264, 0.001, 11.781], [5.931, 6.135, 11.205], [7.038, 2.917, 5.86], [7.928, 9.673, 9.697], [1.665, 5.462, 6.964], [3.818, 9.755, 12.369], [0.518, 5.94, 22.903], [6.134, 5.812, 16.01], [0.023, 4.105, 18.34], [8.158, 7.681, 20.895], [5.437, 0.686, 21.09], [0.98, 4.314, 14.033], [8.202, 2.43, 22.849], [3.143, 7.251, 16.592], [0.512, 2.44, 22.908], [5.697, 1.499, 18.232], [3.56, 7.583, 18.46], [10.192, 7.754, 18.061], [1.854, 5.84, 16.055], [0.51, 9.443, 22.91], [6.91, 4.181, 22.476], [7.206, 8.474, 19.046], [0.47, 0.481, 18.041], [1.16, 0.606, 12.862], [3.843, 2.198, 14.98], [3.981, 9.501, 19.192], [8.158, 4.179, 20.891], [8.202, 9.426, 22.855], [5.437, 4.186, 21.086], [1.66, 7.691, 22.481], [0.187, 0.688, 21.093], [2.222, 0.011, 18.929], [2.908, 7.697, 20.894], [4.126, 2.214, 19.351], [9.712, 2.551, 19.357], [8.158, 0.678, 20.896], [5.437, 7.689, 21.088], [4.815, 3.49, 17.388], [3.42, 4.045, 18.694], [0.185, 7.691, 21.094], [4.322, 2.436, 21.376], [6.908, 7.681, 22.479], [2.77, 0.731, 17.032], [4.844, 7.341, 13.441], [1.658, 0.691, 22.484], [8.207, 5.925, 22.85], [9.573, 2.435, 21.378], [5.33, 0.667, 16.501], [5.761, 2.434, 22.903], [2.953, 9.442, 22.854], [9.282, 8.97, 14.387], [9.872, 2.476, 16.955], [5.282, 4.126, 15.502], [7.908, 10.302, 14.7], [9.943, 3.296, 15.056], [7.368, 2.349, 18.187], [6.411, 8.814, 15.246], [8.834, 0.975, 18.293], [2.909, 4.189, 20.89], [2.958, 5.941, 22.845], [2.956, 2.444, 22.852], [9.575, 5.935, 21.377], [1.476, 8.606, 13.975], [5.627, 7.822, 17.955], [4.214, 5.856, 19.268], [9.571, 9.438, 21.381], [6.907, 0.681, 22.481], [6.872, 10.345, 18.74], [5.765, 5.934, 22.9], [4.325, 5.938, 21.372], [1.92, 5.436, 18.036], [0.187, 4.186, 21.092], [9.907, 6.044, 19.048], [9.273, 9.243, 19.147], [1.663, 4.188, 22.479], [4.321, 9.438, 21.379], [5.76, 9.434, 22.907], [2.908, 0.695, 20.897], [1.578, 8.591, 18.583], [10.279, 6.725, 13.462], [5.092, 8.98, 13.963], [0.572, 5.277, 12.655], [8.426, 0.202, 16.467], [3.2, 4.623, 15.233], [3.686, 10.025, 14.78], [6.536, 7.436, 16.414], [1.12, 1.728, 16.92], [6.617, 2.805, 14.851], [1.725, 2.942, 18.168], [0.304, 7.474, 16.035], [2.493, 3.176, 14.224], [7.184, 3.665, 13.429], [1.281, 2.204, 15.239], [0.026, 4.804, 16.44], [5.061, 1.699, 12.048], [8.854, 6.656, 12.296], [2.375, 9.961, 13.375], [8.686, 4.324, 14.05]]}, "structure_after_r2SCAN": {"cell_angstrom": [10.5, 10.5, 28.0], "elements": "O O Si O O Si O O O O Si Si O Si O O Si Si Si O Si O O O Si Si O O O O Si Si O O O O Si O O O O O Si O Si Si O Si O O O O Si O O O O O O O O Si O Si Si Si O O Si O O O O O Hf O O O O O O Hf Hf Hf Hf O Hf Hf O O O O O O O Hf O Hf O O O O O O Hf O Hf Hf O O Hf O Hf O O O O O Hf Hf Hf O O Hf O O O Hf O O O Hf Hf O O Hf O O O O Hf Hf O O O O Al Al O O O Al Al O O O Al Al O O O Al Al O", "tags": "10011100110111100111001010010100011010000001010000110001011001111111010121122121211112211111222221211221122211222122111111112222111221221211222211111111111111111111", "positions_angstrom": [[7.497, 6.551, 13.169], [4.109, 6.675, 7.219], [1.584, 4.051, 7.743], [9.395, 1.23, 13.874], [9.088, 7.732, 11.082], [9.068, 3.372, 11.052], [2.352, 7.379, 5.466], [8.678, 5.124, 7.36], [10.224, 2.324, 11.597], [8.883, 3.425, 9.46], [1.629, 8.667, 6.187], [9.237, 9.227, 10.584], [8.206, 7.396, 17.187], [1.495, 8.748, 9.356], [3.334, 1.728, 10.022], [1.655, 8.47, 7.813], [7.398, 9.168, 8.276], [2.232, 5.847, 10.199], [3.987, 0.548, 15.604], [2.946, 2.96, 12.417], [3.836, 0.393, 6.044], [2.869, 3.189, 7.275], [2.009, 5.477, 11.729], [0.127, 3.354, 7.578], [0.154, 7.827, 14.313], [7.943, 5.652, 5.996], [7.91, 9.407, 5.176], [0.111, 9.472, 9.763], [6.96, 10.434, 7.355], [1.508, 7.292, 10.033], [5.672, 6.67, 7.639], [6.789, 10.482, 5.735], [5.194, 10.15, 5.494], [2.71, 9.758, 9.652], [6.278, 9.905, 12.812], [5.534, 3.272, 6.401], [10.243, 0.921, 12.475], [0.074, 8.82, 5.699], [6.182, 8.06, 8.335], [6.534, 6.389, 6.308], [7.602, 4.289, 5.123], [2.514, 9.981, 5.792], [3.943, 3.288, 6.045], [5.179, 10.37, 10.059], [9.007, 8.393, 5.901], [5.175, -0.008, 11.702], [3.984, 0.674, 7.65], [2.973, 6.073, 6.213], [8.116, 2.613, 7.026], [3.692, 1.853, 5.29], [7.661, 3.021, 11.697], [1.705, 4.576, 9.303], [9.042, 3.619, 7.874], [3.614, 4.779, 5.391], [7.008, 1.477, 5.09], [4.781, 3.774, 10.53], [8.846, 6.849, 5.348], [9.638, 4.891, 11.539], [3.792, 6.116, 9.9], [8.65, 8.45, 7.5], [5.913, 5.393, 8.607], [3.81, 0.376, 9.259], [5.808, 4.536, 13.329], [6.006, 6.085, 12.789], [3.979, 2.573, 11.267], [5.149, 5.26, 10.052], [9.265, -0.203, 11.82], [6.073, 5.976, 11.16], [7.038, 2.917, 5.86], [7.937, 9.643, 9.705], [1.665, 5.462, 6.964], [3.909, 9.572, 12.226], [0.594, 5.6, 22.668], [6.226, 5.531, 15.844], [0.082, 3.802, 18.192], [8.235, 7.341, 20.659], [5.514, 0.346, 20.854], [1.071, 4.195, 13.994], [8.279, 2.089, 22.613], [3.197, 6.97, 16.349], [0.589, 2.1, 22.673], [5.774, 1.152, 18.062], [3.62, 7.25, 18.212], [10.267, 7.427, 17.861], [1.899, 5.553, 15.865], [0.587, 9.102, 22.674], [6.987, 3.84, 22.241], [7.268, 8.121, 18.814], [0.539, 0.168, 17.801], [1.25, 0.403, 12.708], [3.923, 1.927, 14.799], [4.037, 9.179, 18.956], [8.235, 3.838, 20.655], [8.279, 9.086, 22.619], [5.514, 3.846, 20.851], [1.737, 7.351, 22.245], [0.264, 0.348, 20.857], [2.29, -0.309, 18.697], [2.985, 7.357, 20.658], [4.174, 1.88, 19.131], [9.802, 2.203, 19.15], [8.235, 0.337, 20.661], [5.514, 7.349, 20.853], [4.943, 3.17, 17.232], [3.506, 3.736, 18.472], [0.262, 7.35, 20.858], [4.399, 2.096, 21.14], [6.985, 7.341, 22.244], [2.837, 0.462, 16.829], [4.912, 7.124, 13.332], [1.735, 0.35, 22.248], [8.284, 5.585, 22.614], [9.65, 2.095, 21.142], [5.41, 0.376, 16.309], [5.838, 2.094, 22.668], [3.03, 9.102, 22.618], [9.374, 8.784, 14.264], [9.939, 2.202, 16.779], [5.374, 3.845, 15.369], [7.966, 10.105, 14.48], [10.014, 3.099, 14.939], [7.437, 2.015, 18.054], [6.504, 8.583, 15.048], [8.9, 0.639, 18.086], [2.986, 3.848, 20.655], [3.035, 5.601, 22.609], [3.032, 2.104, 22.616], [9.652, 5.594, 21.142], [1.542, 8.397, 13.8], [5.697, 7.52, 17.712], [4.313, 5.537, 19.039], [9.648, 9.097, 21.145], [6.984, 0.341, 22.245], [6.942, 9.987, 18.527], [5.842, 5.594, 22.665], [4.402, 5.597, 21.136], [2.016, 5.18, 17.852], [0.264, 3.845, 20.857], [9.967, 5.728, 18.883], [9.349, 8.912, 18.93], [1.74, 3.848, 22.243], [4.398, 9.098, 21.143], [5.837, 9.094, 22.671], [2.985, 0.355, 20.661], [1.643, 8.278, 18.356], [10.314, 6.541, 13.33], [5.167, 8.778, 13.792], [0.62, 5.099, 12.583], [8.443, -0.026, 16.263], [3.309, 4.339, 15.152], [3.747, 9.761, 14.619], [6.636, 7.169, 16.17], [1.183, 1.453, 16.73], [6.689, 2.506, 14.703], [1.793, 2.671, 17.957], [0.388, 7.23, 15.858], [2.579, 2.963, 14.123], [7.25, 3.413, 13.322], [1.359, 2.001, 15.075], [0.042, 4.589, 16.337], [5.074, 1.576, 11.987], [8.886, 6.471, 12.196], [2.452, 9.739, 13.212], [8.737, 4.097, 13.936]]}, "run_times": ["melt and quench of 2 cells with the learned potential PET-MAD, 64 runs (164 atoms): 2,243 to 5,578 s each on 4 vCPUs (AMD EPYC, Intel Xeon).", "r²SCAN relaxation, 128 runs (164 atoms): 92 to 671 s each on 16 vCPUs (AMD EPYC, Intel Xeon).", "HSE06 single point, 4 runs (164 atoms): 344 to 856 s each on 16 vCPUs (AMD EPYC, Intel Xeon)."]}